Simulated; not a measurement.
{"formula": "TaMn4Ir", "space_group": "F-43m", "property": "orbital make-up of the electronic states", "method": {"name": "r²SCAN, with Löwdin's projections of the states", "program": "our DFT code", "known_error": "In our tests on 61 crystals, our DFT code and VASP agreed within 0.05 eV on a centre and 1 point on a share nine times in ten, but another choice of orbitals often changes a share by 10 to 60% of itself, and typically moves a centre by 0.1 eV, or by 0.3 for an early metal's d and 0.7 for a metal's p."}, "notes": ["Our DFT code projects the states on free atoms' orbitals, made orthogonal by Löwdin's method, and our own script averages over energy, so counts and shares are approximate.", "A shell's centre is the mean energy of the middle 80% of its filled states, over all its element's atoms, and its marks are the means around their 10% and 90% points. Its count includes its share of the bonds, so a formally empty shell has one too.", "Energies are from the Fermi level, and states are counted down to −12 eV, or −17 for Ta 5d. A shell may have gaps between its marks, so its centre is a mean and needn't be a level. Weight in a distant band can pull a mark far out, and the centre too.", "Densities of states are of both spins, and are converged to about 5%, except beside narrow peaks and in dips. Those at the Fermi level are averaged over about 0.1 eV, so beside a steep edge they take in its tail.", "The rest of the states lies in shells that aren't named, such as most elements' outer s, or in no orbital, as between the atoms. Most metals' empty p shells aren't projected on, so their neighbours' counts and shares take in part of that weight.", "These states are calculated without spin–orbit coupling, which would split Ir 5d and Ta 5d.", "The remaining notes are on the crystal's structure and ground state.", "r²SCAN can give a metal moments that are too large, or that the real one lacks, and can choose the wrong order."], "caution": "The crystal's structure or ground state is in some doubt; see the notes after the results.", "values": {"filled_shells": {"Ta 5d": {"electrons_per_atom": 4.1, "centre_eV": -2.56, "lower_mark_eV": -5.1, "upper_mark_eV": -0.7}, "Mn 3d": {"electrons_per_atom": 5.8, "centre_eV": -2.58, "lower_mark_eV": -4.7, "upper_mark_eV": -0.8}, "Ir 5d": {"electrons_per_atom": 8.0, "centre_eV": -3.11, "lower_mark_eV": -4.9, "upper_mark_eV": -0.9}}, "states_at_the_fermi_level_per_eV_per_atom": 0.6, "mean_states_per_eV_per_atom_in_ranges_from_the_fermi_level": {"−1.5 to 0 eV": 1.11, "−0.3 to 0 eV": 0.66, "0 to 0.3 eV": 0.69, "0 to 1.5 eV": 0.87}, "shares_at_the_fermi_level_percent": {"Mn 3d": 70, "Ir 5d": 11, "Ta 5d": 11, "the rest": 8}, "states_at_the_fermi_level_per_eV_per_atom_of_its_element": {"Ta 5d": 0.39, "Mn 3d": 0.63, "Ir 5d": 0.4}}, "structure": {"cell": {"a": 6.879}, "sites": [["Ta", "4a", 0, 0, 0], ["Mn", "16e", 0.6234, 0.6234, 0.6234], ["Ir", "4c", 0.25, 0.25, 0.25]], "relaxed_in": "r²SCAN", "starting_structure": "a calculated one from the Alexandria database"}, "ground_state": {"method": "r²SCAN", "program": "our DFT code", "energy_above_hull_meV_per_atom": 174, "magnetic_order": "antiferromagnetic"}, "notes_on_the_results": {"notes": ["Within 1.5 eV of the Fermi level the density of states, per eV and atom and averaged over about 0.1 eV, is highest (1.77) at −1.15 eV. Within 1.5 eV of the Fermi level it is lowest (0.38) at +0.55 eV.", "The remaining notes are on the crystal's structure and ground state.", "In its magnetic order, a distortion strains the crystal by up to 1.1% and shifts atoms by up to 0.05 Å, which is averaged out in the structure that is given."]}, "run_times": {"this_property": ["Our DFT code, r²SCAN single point with density of states (12 atoms, 245 k-points, 1,960-point k-mesh for the density of states, spin-polarised): 51 s on 16 vCPUs (AMD EPYC)."]}}